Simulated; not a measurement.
{"material": "amorphous Ba₀.₆Al₀.₄O₁.₂ on 4H-SiC", "family": "amorphous insulators on GaN and silicon carbide", "design": {"channel": "4H-SiC", "host": "Ba", "guest": "Al", "share": 0.4, "nitrogen": 0}, "what": "one cell of amorphous Ba₀.₆Al₀.₄O₁.₂", "formula": "Al18Ba27O54", "method": "Quenched from the melt with the learned potential PET-MAD, which also gave the vibrations, and relaxed with its cell in r²SCAN (our DFT code). The gap with vibrations is from one snapshot, so its difference from the gap at rest is noisy. A gap is at Γ. It passes over one filled level for every 20 anions, and up to as many empty ones that are spread over fewer than ten atoms. Our DFT code is version 0.2.0, and VASP is version 6.6.1, in our patched build r10. PET-MAD gives forces in two ways, as the gradient of its energy and by a quicker direct prediction, which needn't agree with it. This cell was quenched with the gradient, and the glasses in the method's own check against measurements with the direct forces. The optical permittivity is from r²SCAN in VASP.", "check_against_measurements": {"summary": "Barriers for holes were compared with 18 photoemission values from three groups, mostly of simple oxides on GaN. A change of insulator within one group's values was 0.63 eV off, against 1.03 eV for predicting no change, but among the metal oxides alone it was hardly better than predicting no change. Barriers for electrons failed the same check (1.6 eV off, no better than no change), and oxynitrides, the interface's own dipole and the other properties are unchecked.", "properties": {"barrier for holes": {"bar": "missed, with an error in a change of 0.63 eV, where 0.5 was allowed and predicting no change gives 1.03", "least_change_taken_as_resolved": "0.65 eV"}}, "failed": {"barrier for electrons": "an error in a change of 1.63 eV, against a bar of 0.50 and 1.60 for predicting no change"}}, "known_limit": "Against 12 measured cases on GaN and SiC, ten of this method's conduction edges were within about 0.8 eV, as often high as low. MgO's was about 3 eV too low, and that of an oxide of Al and Ti 1.5 eV too high. So a change in the barrier for electrons between insulators was no better than predicting none.", "caveats": ["By our own rule, a cell is partly crystallised if its cations' strongest Bragg peak is over half a perfect crystal's. Glassy ones have 0.15 to 0.4 of it, and some lie between.", "The hybrid's gaps of these glasses can miss those of real films by about 2 eV either way. Silica's is 9.9 eV against a measured 8.9 (Afanas'ev and Stesmans, 2000), and MgO's barriers on GaN are 2.3 eV for holes and 0.1 for electrons, against a measured 1.2 and 2.8 (Supardan and colleagues, 2019)."], "quench_ps": 13.8, "partly_crystallised": false, "density_g_cm3": 4.553, "optical_permittivity_zz": 3.116, "gap_ev": {"r2scan": 3.353, "hse06": 4.277, "dielectric_dependent_pbe0": 5.61, "dielectric_dependent_pbe0_with_vibrations": 5.571}, "cations": {"Al": {"anions_around": 4.0, "median_bond_angstrom": 1.77}, "Ba": {"anions_around": 5.815, "median_bond_angstrom": 2.735}}, "largest_force_left_ev_angstrom": 0.055, "structure_from_learned_potential": {"lattice_angstrom": [[12.312, 0.0, 0.0], [0.0, 12.312, 0.0], [0.0, 0.0, 12.312]], "sites_fractional": [["O", 0.2639, 0.9321, 0.6495], ["Al", 0.1574, 0.2411, 0.107], ["Al", 0.5523, 0.0225, 0.3245], ["Al", 0.1872, 0.9983, 0.1824], ["Ba", 0.6063, 0.7697, 0.1041], ["O", 0.4531, 0.1093, 0.9942], ["Ba", 0.568, 0.7397, 0.4927], ["Al", 0.8051, 0.707, 0.6593], ["Al", 0.3399, 0.6581, 0.6532], ["Ba", 0.9344, 0.3535, 0.8205], ["O", 0.5595, 0.5278, 0.403], ["O", 0.8608, 0.1877, 0.5063], ["Al", 0.3408, 0.1456, 0.9138], ["Ba", 0.5942, 0.2539, 0.8274], ["O", 0.9115, 0.0693, 0.0395], ["O", 0.9664, 0.9235, 0.4771], ["O", 0.9036, 0.6959, 0.5494], ["O", 0.3873, 0.2019, 0.7955], ["Ba", 0.0091, 0.0689, 0.6205], ["O", 0.1336, 0.9012, 0.2699], ["Ba", 0.2362, 0.6823, 0.2011], ["Al", 0.8328, 0.6411, 0.9129], ["O", 0.1124, 0.6238, 0.0556], ["O", 0.6538, 0.5989, 0.2079], ["O", 0.4246, 0.5457, 0.6341], ["Ba", 0.0112, 0.387, 0.267], ["O", 0.7739, 0.8104, 0.4037], ["Ba", 0.9574, 0.8734, 0.1307], ["O", 0.2426, 0.8168, 0.8707], ["Al", 0.9748, 0.5953, 0.0597], ["O", 0.2148, 0.3351, 0.1949], ["O", 0.8466, 0.3854, 0.6451], ["Ba", 0.5183, 0.9432, 0.8314], ["O", 0.5459, 0.0408, 0.1833], ["Ba", 0.8247, 0.92, 0.8322], ["O", 0.6828, 0.0647, 0.7909], ["O", 0.7909, 0.8532, 0.6314], ["Al", 0.2091, 0.9233, 0.7787], ["O", 0.9171, 0.5423, 0.1768], ["Ba", 0.6442, 0.4398, 0.5759], ["O", 0.5655, 0.3891, 0.2012], ["Ba", 0.3178, 0.3944, 0.7433], ["Ba", 0.9526, 0.0916, 0.3404], ["O", 0.1339, 0.1502, 0.4777], ["Ba", 0.6978, 0.0608, 0.046], ["O", 0.2623, 0.3357, 0.5295], ["Al", 0.4295, 0.0222, 0.1075], ["O", 0.7, 0.042, 0.3535], ["O", 0.5681, 0.2511, 0.6276], ["Al", 0.3834, 0.8571, 0.6252], ["O", 0.8146, 0.4018, 0.4156], ["O", 0.483, 0.1172, 0.4005], ["Ba", 0.7359, 0.4475, 0.0755], ["O", 0.2093, 0.6135, 0.6882], ["O", 0.7649, 0.891, 0.1859], ["O", 0.0692, 0.9411, 0.7818], ["O", 0.1638, 0.9404, 0.0524], ["O", 0.1222, 0.1266, 0.1908], ["O", 0.0977, 0.2557, 0.6903], ["Al", 0.5455, 0.5215, 0.2597], ["O", 0.0273, 0.3561, 0.4885], ["O", 0.4935, 0.9405, 0.606], ["O", 0.5708, 0.8781, 0.3312], ["O", 0.8071, 0.2645, 0.9705], ["O", 0.9238, 0.5278, 0.9387], ["Ba", 0.3433, 0.5087, 0.4334], ["Ba", 0.0902, 0.6886, 0.8496], ["Ba", 0.3923, 0.1395, 0.5954], ["Ba", 0.0749, 0.1002, 0.917], ["O", 0.8662, 0.6971, 0.7866], ["Al", 0.8662, 0.832, 0.5092], ["Ba", 0.6782, 0.0765, 0.5802], ["O", 0.6846, 0.6381, 0.6426], ["Al", 0.7139, 0.9029, 0.3154], ["O", 0.9081, 0.7196, 0.0097], ["Al", 0.8989, 0.213, 0.0689], ["O", 0.1611, 0.6241, 0.3877], ["Al", 0.2764, 0.9051, 0.975], ["Ba", 0.6809, 0.2622, 0.3265], ["O", 0.2775, 0.0175, 0.8744], ["Al", 0.133, 0.2762, 0.5508], ["O", 0.4008, 0.8945, 0.0411], ["Ba", 0.5469, 0.6109, 0.8146], ["O", 0.322, 0.0382, 0.1969], ["O", 0.7023, 0.6072, 0.9462], ["O", 0.4681, 0.4349, 0.887], ["O", 0.4105, 0.5617, 0.2236], ["Ba", 0.0599, 0.5549, 0.551], ["O", 0.0294, 0.2744, 0.049], ["O", 0.2435, 0.2141, 0.9936], ["O", 0.6669, 0.8781, 0.9441], ["Ba", 0.1569, 0.8291, 0.4569], ["Ba", 0.8019, 0.6006, 0.3442], ["Al", 0.8853, 0.329, 0.5199], ["O", 0.3466, 0.7486, 0.5342], ["Ba", 0.2902, 0.1946, 0.3379], ["O", 0.8549, 0.2406, 0.2021], ["O", 0.4136, 0.7601, 0.729], ["Ba", 0.3944, 0.3968, 0.0782]]}, "structure_after_r2scan": {"lattice_angstrom": [[11.842, -0.202, 0.38], [-0.202, 12.687, 0.47], [0.38, 0.47, 12.311]], "sites_fractional": [["O", 0.2453, 0.9253, 0.6519], ["Al", 0.1604, 0.251, 0.0985], ["Al", 0.545, 0.0075, 0.3138], ["Al", 0.1719, 0.0173, 0.1858], ["Ba", 0.5935, 0.7574, 0.1074], ["O", 0.4543, 0.0961, 0.983], ["Ba", 0.5778, 0.7362, 0.5111], ["Al", 0.8212, 0.6899, 0.646], ["Al", 0.3449, 0.6541, 0.6621], ["Ba", 0.9225, 0.377, 0.8275], ["O", 0.5744, 0.5558, 0.4014], ["O", 0.8549, 0.1862, 0.4818], ["Al", 0.3513, 0.1535, 0.9041], ["Ba", 0.6448, 0.2254, 0.7794], ["O", 0.9107, 0.0782, 0.0754], ["O", 0.9553, 0.943, 0.4872], ["O", 0.9265, 0.7092, 0.5323], ["O", 0.4136, 0.225, 0.7901], ["Ba", 0.0048, 0.0915, 0.6032], ["O", 0.1033, 0.915, 0.2692], ["Ba", 0.2493, 0.7202, 0.2118], ["Al", 0.8645, 0.6126, 0.8981], ["O", 0.0992, 0.6789, 0.092], ["O", 0.6671, 0.5907, 0.1878], ["O", 0.4473, 0.5619, 0.6381], ["Ba", 0.0064, 0.3715, 0.2797], ["O", 0.7856, 0.8152, 0.3872], ["Ba", 0.9676, 0.86, 0.1066], ["O", 0.199, 0.842, 0.8863], ["Al", 0.978, 0.606, 0.0671], ["O", 0.2155, 0.3451, 0.1789], ["O", 0.8156, 0.3312, 0.6616], ["Ba", 0.5102, 0.9239, 0.8366], ["O", 0.5429, 0.0175, 0.1705], ["Ba", 0.8285, 0.8719, 0.8232], ["O", 0.6998, 0.0354, 0.7948], ["O", 0.7744, 0.8251, 0.621], ["Al", 0.1798, 0.9381, 0.78], ["O", 0.9208, 0.5258, 0.1792], ["Ba", 0.6274, 0.437, 0.5704], ["O", 0.5504, 0.3928, 0.2389], ["Ba", 0.3028, 0.3999, 0.7585], ["Ba", 0.923, 0.0728, 0.3106], ["O", 0.1839, 0.1804, 0.5103], ["Ba", 0.7066, 0.0542, 0.0287], ["O", 0.2565, 0.3903, 0.5496], ["Al", 0.4196, 0.0145, 0.1037], ["O", 0.6989, 0.0272, 0.332], ["O", 0.5889, 0.2169, 0.5819], ["Al", 0.3695, 0.8535, 0.6371], ["O", 0.8089, 0.4061, 0.4318], ["O", 0.4775, 0.0996, 0.3881], ["Ba", 0.7454, 0.4296, 0.096], ["O", 0.2116, 0.595, 0.6932], ["O", 0.7555, 0.8796, 0.1633], ["O", 0.042, 0.9786, 0.7814], ["O", 0.1502, 0.9833, 0.0524], ["O", 0.1229, 0.1459, 0.203], ["O", 0.105, 0.2724, 0.7148], ["Al", 0.5515, 0.5289, 0.2653], ["O", 0.0213, 0.3493, 0.5109], ["O", 0.4876, 0.9382, 0.6215], ["O", 0.5617, 0.8661, 0.3338], ["O", 0.8072, 0.2513, 0.9712], ["O", 0.9882, 0.5426, 0.9398], ["Ba", 0.347, 0.545, 0.4409], ["Ba", 0.2034, 0.6419, 0.8965], ["Ba", 0.3887, 0.1317, 0.6015], ["Ba", 0.0666, 0.1341, 0.8994], ["O", 0.8851, 0.679, 0.7686], ["Al", 0.8658, 0.834, 0.4987], ["Ba", 0.6851, 0.0391, 0.5655], ["O", 0.7084, 0.6082, 0.6266], ["Al", 0.709, 0.8924, 0.297], ["O", 0.8788, 0.6982, 0.0058], ["Al", 0.8974, 0.217, 0.0777], ["O", 0.1678, 0.6495, 0.3968], ["Al", 0.2539, 0.9296, 0.9722], ["Ba", 0.6645, 0.2496, 0.3572], ["O", 0.2739, 0.034, 0.8573], ["Al", 0.1445, 0.2981, 0.5719], ["O", 0.3725, 0.8953, 0.0442], ["Ba", 0.5703, 0.614, 0.8217], ["O", 0.3153, 0.0381, 0.203], ["O", 0.7531, 0.5189, 0.9016], ["O", 0.3795, 0.5238, 0.9091], ["O", 0.4218, 0.5844, 0.2235], ["Ba", 0.0637, 0.5507, 0.5604], ["O", 0.031, 0.2819, 0.0423], ["O", 0.2518, 0.2208, 0.9847], ["O", 0.6352, 0.7898, 0.904], ["Ba", 0.1454, 0.8345, 0.4646], ["Ba", 0.8055, 0.6005, 0.3414], ["Al", 0.8711, 0.3161, 0.5273], ["O", 0.3485, 0.7529, 0.5455], ["Ba", 0.3024, 0.2021, 0.3256], ["O", 0.8449, 0.2549, 0.2049], ["O", 0.3907, 0.7544, 0.7464], ["Ba", 0.3935, 0.4287, 0.0899]]}, "run_times": ["r²SCAN and HSE06 on the channel's crystal in our DFT code (8 atoms): 8 s on 16 vCPUs (Intel Xeon).", "melt and quench of the insulator on the channel with PET-MAD, 10 runs (279 atoms): 486 to 1,387 s each on 16 vCPUs (AMD EPYC, Intel Xeon).", "r²SCAN relaxation of the stack in our DFT code, 10 runs (375 atoms): 350 to 1,085 s each on 16 vCPUs (Intel Xeon).", "melt, quench and vibrations of the glass with PET-MAD, on its energy's gradient, 6 runs (99 atoms): 3,302 to 3,413 s each on 4 vCPUs (AMD EPYC).", "r²SCAN relaxation of the glass in our DFT code, 6 runs (99 atoms): 122 to 548 s each on 16 vCPUs (AMD EPYC).", "levels of the glass in our DFT code, once with HSE06 and twice with dielectric-dependent PBE0, 6 runs (99 atoms): 200 to 406 s each on 16 vCPUs (AMD EPYC)."]}